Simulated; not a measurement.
{"formula": "NaScSi2O6", "space_group": "C2/c", "property": "electric field gradients and quadrupole couplings", "method": {"name": "r²SCAN", "program": "dft", "known_error": "In our tests on 74 crystals, 83 quadrupole couplings of various elements lay typically 10% from the measured ones, and within 25% four times in five, though small ones can be far off."}, "notes": ["The gradients are for atoms at rest. Vzz is the tensor's principal value of largest size. A coupling is the size of eQVzz/h, for the isotope's tabulated quadrupole moment Q (Stone, IAEA, INDC(NDS)-0833, 2021). A site's number counts its element's sites in the structure's order.", "The remaining notes are on the crystal's structure and ground state.", "The gap in r²SCAN is typically 20 to 30% too narrow, by our tests."], "structure": {"cell": {"a": 9.862, "b": 9.043, "c": 5.357, "beta": 107.41}, "sites": [["Na", "4e", 0, 0.1985, 0.25], ["Sc", "4e", 0, 0.6041, 0.25], ["Si", "8f", 0.2088, 0.0872, 0.7541], ["O", "8f", 0.1186, 0.4206, 0.1467], ["O", "8f", 0.1403, 0.2482, 0.6918], ["O", "8f", 0.1496, 0.0068, 0.9777]], "relaxed_in": "r²SCAN", "starting_structure": "a measured one from the Crystallography Open Database"}, "values": {"sites": {"Na": {"Vzz_1e21_V_per_m2": 1.38, "asymmetry": 0.45, "Vzz_axis": "at 83° to its shortest bond (to O)", "isotope": "23Na", "quadrupole_coupling_size_MHz": 3.46, "highest_NQR_line_MHz": 1.79}, "Sc": {"Vzz_1e21_V_per_m2": 1.03, "asymmetry": 0.33, "isotope": "45Sc", "quadrupole_coupling_size_MHz": 5.48, "highest_NQR_line_MHz": 1.16}, "Si": {"Vzz_1e21_V_per_m2": -3.2, "asymmetry": 0.1}, "O1": {"Vzz_1e21_V_per_m2": 5.0, "asymmetry": 0.3, "isotope": "17O", "quadrupole_coupling_size_MHz": 3.09, "highest_NQR_line_MHz": 0.913}, "O2": {"Vzz_1e21_V_per_m2": 4.99, "asymmetry": 0.13, "isotope": "17O", "quadrupole_coupling_size_MHz": 3.09, "highest_NQR_line_MHz": 0.923}, "O3": {"Vzz_1e21_V_per_m2": 8.82, "asymmetry": 0.12, "isotope": "17O", "quadrupole_coupling_size_MHz": 5.46, "highest_NQR_line_MHz": 1.63}}}, "ground_state": {"method": "r²SCAN", "program": "dft", "energy_above_hull_meV_per_atom": 0, "magnetic_order": "none"}, "run_times": {"this_property": ["r²SCAN single point with electric field gradients (20 atoms, 168 k-points): 6 s on 16 vCPUs (AMD EPYC)."]}}